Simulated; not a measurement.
{"formula": "SrCuScS3", "space_group": "Cmcm", "property": "Seebeck coefficient against doping and temperature", "of": {"carriers": "electrons"}, "method": {"name": "Boltzmann equation at a constant relaxation time, on HSE06's bands with spin–orbit coupling", "program": "The DFT code and BoltzTraP2 26.3.1", "known_error": "In our only tests with gaps over 1 eV in r²SCAN, on three oxides and TiCoSb, whose gaps reach 2.2 eV, it fell short of all 14 measured coefficients, typically by a third. Our tests had bands that were fitted to HSE06's levels at fewer k-points. Our checks add no k-points between the lines that a note describes, so a value can occasionally be off by several times what they show, above all where many bands cross near an edge, as in a supercell."}, "notes": ["Each mass is that of one parabolic band with as many electrons and the same conductivity or Seebeck coefficient.", "The values without an axis are for grains of all orientations side by side.", "While one sign of carrier conducts, the coefficient depends on how the relaxation time changes with energy, and not on its length. The second set of values has scattering in proportion to the density of states, which in doped crystals missed measurements by more, nearly always falling short, and sometimes had the wrong sign.", "The highest power factor is sought among the dopings of 10¹⁷ to 10²¹ per cm³ that give the coefficient the carriers' own sign, and leave the Fermi level within 0.5 eV of the gap.", "Doping only moves the Fermi level in the static crystal's bands, which is crude at 10²¹ per cm³. Phonon drag and polarons are left out, and whether the crystal can be so doped or so heated isn't calculated.", "The remaining notes are on the crystal's structure and ground state.", "r²SCAN puts Cu's and Ag's filled d levels too high, so such a compound's gap is typically 0.6 to 1.1 eV too narrow, and can close."], "structure": {"cell": {"a": 3.827, "b": 12.906, "c": 9.744}, "sites": [["Sr", "4c", 0, 0.2522, 0.25], ["Cu", "4c", 0, 0.5292, 0.25], ["Sc", "4a", 0, 0, 0], ["S", "4c", 0, 0.9275, 0.25], ["S", "8f", 0, 0.3679, 0.5587]], "relaxed_in": "r²SCAN", "starting_structure": "a calculated one, made by putting other elements into a structure from the Materials Project or the Crystallography Open Database and relaxing it with the learned potential PET-OMat"}, "values": {"net_doping_per_cm3": [1e+18, 1e+19, 1e+20, 1e+21], "seebeck_coefficient_microvolt_per_K": {"300 K": [-449, -255, -95, -27], "600 K": [-543, -347, -165, -54], "900 K": [-601, -404, -215, -79]}, "seebeck_coefficient_with_scattering_by_density_of_states_microvolt_per_K": {"300 K": [-401, -210, -62, -1], "600 K": [-489, -293, -116, -11], "900 K": [-540, -343, -156, -25]}, "seebeck_coefficient_by_axis_microvolt_per_K": {"a": {"300 K": [-451, -258, -98, -33], "600 K": [-548, -351, -170, -65], "900 K": [-610, -413, -225, -92]}, "b": {"300 K": [-448, -254, -93, -12], "600 K": [-537, -341, -157, -26], "900 K": [-587, -390, -199, -41]}, "c": {"300 K": [-445, -251, -91, -22], "600 K": [-536, -340, -158, -41], "900 K": [-591, -394, -205, -61]}}, "conductivity_over_relaxation_time_1e18_per_ohm_m_s": {"300 K": [0.043, 0.43, 4.1, 32], "600 K": [0.041, 0.41, 4.0, 32], "900 K": [0.039, 0.39, 3.8, 30]}, "conductivity_over_relaxation_time_by_axis_1e18_per_ohm_m_s": {"a": {"300 K": [0.071, 0.71, 7.0, 63], "600 K": [0.07, 0.69, 6.9, 63], "900 K": [0.068, 0.68, 6.7, 62]}, "b": {"300 K": [0.032, 0.32, 3.0, 18], "600 K": [0.03, 0.3, 2.9, 17], "900 K": [0.027, 0.27, 2.6, 16]}, "c": {"300 K": [0.025, 0.25, 2.3, 15], "600 K": [0.023, 0.23, 2.1, 15], "900 K": [0.021, 0.21, 2.0, 14]}}, "undoped_seebeck_coefficient_microvolt_per_K": {"900 K": -186}, "undoped_seebeck_coefficient_with_scattering_by_density_of_states_microvolt_per_K": {"900 K": -614}, "undoped_seebeck_coefficient_by_axis_microvolt_per_K": {"a": {"900 K": -305}, "b": {"900 K": -496}, "c": {"900 K": 294}}, "undoped_conductivity_over_relaxation_time_1e18_per_ohm_m_s": {"900 K": 4.4e-05}, "undoped_conductivity_over_relaxation_time_by_axis_1e18_per_ohm_m_s": {"a": {"900 K": 7.3e-05}, "b": {"900 K": 2.6e-05}, "c": {"900 K": 3.5e-05}}, "undoped_carriers_of_each_sign_per_cm3": {"900 K": 680000000000000.0}, "fermi_level_above_the_conduction_band_bottom_eV": {"300 K": [-0.07, 0.0, 0.1, 0.42], "600 K": [-0.2, -0.07, 0.08, 0.41], "900 K": [-0.34, -0.16, 0.04, 0.39]}, "conductivity_mass_in_electron_masses": {"300 K": [0.66, 0.66, 0.69, 0.87], "600 K": [0.69, 0.69, 0.71, 0.89], "900 K": [0.73, 0.73, 0.75, 0.93]}, "seebeck_mass_in_electron_masses": {"300 K": [0.71, 0.71, 0.73, 0.91], "600 K": [0.74, 0.74, 0.76, 0.91], "900 K": [0.77, 0.77, 0.79, 0.91]}, "highest_power_factor_over_relaxation_time_1e10_W_per_m_K2_s": {"300 K": 3.9, "600 K": 11, "900 K": 21}, "doping_at_that_power_factor_per_cm3": {"300 K": 5e+19, "600 K": 2e+20, "900 K": 4e+20}, "seebeck_coefficient_at_that_power_factor_microvolt_per_K": {"300 K": -131, "600 K": -123, "900 K": -127}, "gap_of_these_bands_eV": 1.88}, "ground_state": {"method": "r²SCAN", "program": "dft", "energy_above_hull_meV_per_atom": 0, "magnetic_order": "none"}, "notes_on_the_results": {"notes": ["HSE06's levels were calculated at every k-point. A rough fit to them, from r²SCAN's bands, served only to choose the first of those k-points.", "The bands have a gap of 1.88 eV, against a gap of 1.15 eV in r²SCAN with spin–orbit coupling.", "Within 0.3 eV of their bottom, the conduction bands have minima at the zone-boundary point k = (0, 1, 0) (one valley). Here k is in the reciprocal axes of the conventional cell. Valleys with a barrier of under 15 meV between them count as one. Where two bands cross, the interpolation can make the crossing look like a valley.", "The sums count the calculated bands' states within 1.2 eV of the band edges, with BoltzTraP2's limit on the Fermi function's argument (fd._FD_XMAX) set to 60. For the second set, our script finds the mean squared velocity at each energy in bins of 0.005 meV, on up to eight randomly shifted k-meshes.", "BoltzTraP2 interpolated the bands from 786 k-points that symmetry leaves distinct, and misses further points near the edges by about 1 meV. The crystal's lattice planes lie up to 9.7 Å apart, so each k-point near a band edge was put on a line of 16 across the zone, at right angles to those planes. As a check, the sums were repeated with lines of half as many, and with a Fourier series that is smoother from one line to the next, each time with other random shifts. That changes the given tables of Seebeck coefficients and conductivities by 2% or less, with a coefficient's size taken as at least 86 μV/K and at most 500.", "The undoped values hang on the gap, and the coefficient above all on the assumption that electrons and holes have the same relaxation time. At 900 K they hold only for a perfect crystal, since a real one's defects can outnumber so few carriers. At 300 and 600 K so few carriers cross the gap that they aren't given."]}, "run_times": {"this_property": ["r²SCAN+SOC single point with band energies, 6 runs (12 atoms, 48 k-points): from 12 s (bands at 9 k-points) to 32 s (bands at 92 k-points) on 16 vCPUs, summing to 1.8 min.", "Gaussian-process model of a hybrid's correction to the bands, 3 runs: 1 to 2 s each on 4 vCPUs (AMD EPYC), summing to 4 s.", "HSE06+SOC single point with band energies, 2 runs (12 atoms, 20 k-points, light settings): 78 s (bands at 12 k-points) and 1.9 min (bands at 18 k-points) on 16 vCPUs (AMD EPYC).", "HSE06+SOC single point with band energies, 7 runs (12 atoms, 20 k-points, light settings): from 24 min to 54 min (both of those: bands at 123 k-points) on 16 vCPUs (Intel Xeon), summing to 3.6 h.", "BoltzTraP2, band interpolation and Boltzmann transport, 3 runs (12 atoms, 9 bands): from 18 s (786 irreducible k-points) to 19 s (415 irreducible k-points) on 4 vCPUs (AMD EPYC), summing to 56 s.", "BoltzTraP2, band interpolation and search for valleys (12 atoms, 9 bands, 170 irreducible k-points): 4 s on 4 vCPUs (AMD EPYC).", "Together these used 59 vCPU-hours."]}}